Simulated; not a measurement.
{"formula": "Ir4Cu2B3", "space_group": "Amm2", "property": "optical response and colour of a metal", "method": {"name": "r²SCAN", "program": "dft", "known_error": "In our tests on 21 metals, its reflectance near 633 nm missed the measured one by 4 percentage points in the median, but by 19 to 28 in copper, TiN and AuAl₂, and in an earlier test by 38 in VN."}, "notes": ["The spectrum is that of independent particles, without local fields or spin–orbit coupling. The free electrons' damping isn't calculated, but taken as 0.1 eV. The transitions between bands are smeared by 0.1 eV, and their lifetimes, which would smooth peaks and dips, are left out.", "A reflectance is a flat surface's at normal incidence, and the colour is that of its mirror reflection in daylight. They and ε are means over polarisations. The film is free-standing and has that mean ε, and the sunlight is AM1.5G. The sphere is far smaller than the wavelength, and a value for a range is a mean over photon energy. The dip is the lowest clear local minimum from 390 to 750 nm, and its place is only rough.", "r²SCAN puts the filled d bands of Cu too high, so any transitions from them begin too low, in a true metal by some tenths of an eV.", "The lowest plasmon is taken as the first energy at which ε₁ rises through zero with an ε₂ under 2, or under 5 if that zero is sharp."], "structure": {"cell": {"a": 2.802, "b": 2.834, "c": 25.49}, "sites": [["Ir", "2a", 0, 0, 0], ["Ir", "2a", 0, 0, 0.4004], ["Ir", "2b", 0.5, 0, 0.1009], ["Ir", "2b", 0.5, 0, 0.7027], ["Cu", "2a", 0, 0, 0.2742], ["Cu", "2b", 0.5, 0, 0.8298], ["B", "2a", 0, 0, 0.1693], ["B", "2a", 0, 0, 0.5613], ["B", "2b", 0.5, 0, 0.9362]], "relaxed_in": "r²SCAN", "starting_structure": "a calculated one from the Materials Project"}, "values": {"unscreened_plasma_energy_of_free_electrons_eV": 5.24, "least_unscreened_plasma_energy_over_polarisations_eV": 3.09, "polarisation_of_plasmon_and_onset": "along b", "lowest_plasmon_eV": null, "interband_onset_eV": null, "reflectance_percent": {"450 nm": 49, "550 nm": 48, "633 nm": 46, "650 nm": 46}, "permittivity_at_633_nm": {"ε1": 5.5, "ε2": 17}, "dip_in_reflectance": {"wavelength_nm": 620, "reflectance_percent": 46}, "interband_ε2": {"0.5 eV": 32, "0.75 eV": 27, "1 eV": 15, "1.25 eV": 18, "1.5 eV": 21, "2 eV": 16, "3 eV": 17, "5 eV": 9.9}, "colour_CIELAB": {"L*": 74, "a*": -1, "b*": -2, "C*": 2}, "sunlight_absorbed_by_an_opaque_piece_percent": 45, "daylight_through_a_10_nm_film_percent": 24, "width_of_hyperbolic_range_eV": 0.0, "absorption_of_a_small_sphere_in_water_um2_per_um3": {"400 to 700 nm": 12, "700 to 1350 nm": 6.7}, "mean_interband_ε2_from_800_to_2500_nm": 22}, "ground_state": {"method": "r²SCAN", "program": "dft", "energy_above_hull_meV_per_atom": 1, "magnetic_order": "none"}, "notes_on_the_results": {"notes": ["The free electrons' plasma energy is 5.24 eV (5.8 along a, 6.2 along b and 3.1 along c). The plasmon is given for light polarised along b, where the crystal conducts best. That polarisation's ε₁ first rises through zero at 1.61 eV, but with an ε₂ of 14 that is too damped to count as a plasmon. That polarisation has no plasmon up to 24 eV.", "Up to 8 eV, the mean ε₂ of the transitions between bands has a local peak of 21 at 1.5 eV. For light polarised along b, the ε₂ of the transitions between bands is already over 1 at 0.3 eV, the lowest energy that is looked at, so no onset is given.", "At 633 nm, by axis, ε is 6.6 + 14i along a, 5.9 + 13i along b and 4.1 + 23i along c. Depending on the polarisation, it reflects 43% along a, 42% along b and 53% along c, a contrast of 11 points.", "The absorption of a small sphere of it in water has no strong, clear peak between 0.5 and 5 eV, but rises to 47 μm² per μm³ by 5 eV. The sphere's plasmon needs ε₁ near −3.5 and a small ε₂.", "From 3.09 eV to 4.00 eV, ε₁ is negative for one polarisation and positive for another, and that is the widest of several such stretches. But to count as hyperbolic it has to be larger in size than ε₂ in both, and no such range is 0.05 eV wide. Within that stretch it comes nearest at 3.28 eV, where ε is 1.8 + 14i along a, −1.5 + 15i along b and 2.6 + 15i along c."]}, "run_times": {"this_property": ["r²SCAN single point with independent-particle optics (9 atoms, 675 k-points, 113 bands, k·p interpolation between the k-points): 2.2 min on 4 vCPUs (AMD EPYC)."]}}